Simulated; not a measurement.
{"title": "HF breaking the Si–O back bond of (*O)₃SiF, on α-quartz SiO₂(10-10) with 7.6 vicinal silanols per nm²", "sort": "cleavage of a back bond", "process": "chemical etching, by neutral molecules or atoms in a vacuum, with no ions, light or solvent", "equation": "(*O)₃SiF + HF(g) → (*O)₂SiF₂ + *OH", "notation": "A star marks an atom that is bound to the rest of the solid, a dot a dangling bond, and (g) one molecule or atom in the gas.", "surface": "α-quartz SiO₂(10-10) with 7.6 vicinal silanols per nm². On the reacting Si atom, F took the place of OH.", "molecules": ["HF, hydrogen fluoride"], "series": [{"series": "A molecule breaks one of a surface atom's bonds (the proton's relay: none; the surface: α-quartz SiO₂(10-10) with 7.6 vicinal silanols per nm²; the site: 1; the bond: to *O (a back bond); the atom's end groups: F; the atom's bonds to the solid: 3)", "what_changes": "the etchant", "here": "HF"}, {"series": "A molecule breaks one of a surface atom's bonds (the etchant: HF; the surface: α-quartz SiO₂(10-10) with 7.6 vicinal silanols per nm²; the site: 1; the bond: to *O (a back bond); the atom's end groups: F; the atom's bonds to the solid: 3)", "what_changes": "the proton's relay", "here": "none"}, {"series": "A molecule breaks one of a surface atom's bonds (the etchant: HF; the proton's relay: none; the surface: α-quartz SiO₂(10-10) with 7.6 vicinal silanols per nm²; the site: 1; the bond: to *O (a back bond); the atom's bonds to the solid: 3)", "what_changes": "the atom's end groups", "here": "F"}, {"series": "A molecule breaks one of a surface atom's bonds (the etchant: HF; the proton's relay: none; the atom's end groups: F; the atom's bonds to the solid: 3; the kind of bond: one to the solid)", "what_changes": "the surface and its site, and where an atom has unlike bonds the one that breaks", "here": "α-quartz SiO₂(10-10) with 7.6 vicinal silanols per nm²; site 1; (*O)₃SiF; bond to *O (a back bond)"}, {"series": "A molecule breaks one of a surface atom's bonds (the etchant: HF; the proton's relay: none; the surface: α-quartz SiO₂(10-10) with 7.6 vicinal silanols per nm²; the site: 1; the atom's end groups at first: F; the kind of bond: one to the solid; the earlier steps' gas: HF)", "what_changes": "the number of earlier steps on that atom", "here": "0, (*O)₃SiF, bond to *O (a back bond)"}], "method": {"slab": "The slab was cut from the bulk crystal, with six planes of Si. Its lowest layers are held at the bulk's places, and their cut bonds are capped with OH. Its top was annealed with the learned potential PET-MAD-S 1.6, and r²SCAN+rVV10 then chose among several forms. For this record DFT relaxed all but the 50 held atoms of the slab's 119 (Si₃₀H₁₉O₆₉F), in a periodic cell of 11.12 by 11.80 Å at 85° (1.31 nm²) that is 25 Å high. The cell's sides and the held atoms' places were set beforehand, with our DFT code, another plane-wave PAW code.", "dft": "Plane-wave PAW DFT in VASP 6.6.1, with a cutoff of 500 eV, the Γ point alone, Gaussian smearing of 0.01 eV and a dipole correction. Each gas is one molecule in a box, at the same cutoff. The PAW datasets are VASP's F_GW_new, H_GW, O_GW_new and Si, whose projectors are applied in real space on slabs. Structures were converged on r²SCAN+rVV10's own forces, to 0.03 eV/Å unless a doubt says otherwise, by our optimiser, in which a learned potential only chooses the next point. Each energy is then a single point from a fresh start, with its total moment held at a whole number. Where a closed shell on a slab had orbitals that polarise easily, or a narrow gap, a start with opposed moments was tried too, and a triplet if that won, if the gap was narrow or, in r²SCAN+rVV10, if one atom had filled and empty levels close together. A molecule with a small gap was tried at other total moments. Other methods began from r²SCAN+rVV10's moments, and on a slab kept an open shell's total. The lowest state is given, and that search can miss a lower one. The values in HSE06-D3(BJ), rev-vdW-DF2 and RPBE are such single points on r²SCAN+rVV10's structures, and not those methods' own minima or saddles. RPBE has no dispersion term, so can put a state that dispersion binds, as it does a large adsorbed molecule, far too high. Short launches in RPBE start each run, seed its spins, and print the charges of r²SCAN+rVV10's orbitals, which they then hold still. Their energies and forces, of which VASP can warn, aren't used. HSE06's exact exchange is on VASP's coarser grid (PRECFOCK = Fast), which by an estimate puts about 1% of such cases off by 0.02 to 0.05 eV, or over 10% of a small value.", "search": "Paths were searched with the potential PET-MAD (PET-MAD-S 1.6, learned from r²SCAN without spin), with D3(BJ) added. From 3 choices of reacting atoms it relaxed 164 poses with the bonds half made, tried to climb from 15 of them to saddles, and drove the bonds from 16 other starts, and found 30 paths, repeats included. 6 of the lowest paths were then tried in DFT. The record gives one that runs downhill from the gas if there is one, and otherwise the lowest, preferring those without side reactions. Each saddle has a negative curvature in DFT, and was followed down on both sides. A lower path, or another reaction altogether, may exist. Any barrier between the gas and the path's start wasn't searched for in DFT. Beside those counts, a second search from 30 new starts, with another learned potential, offered DFT two further paths. The path that is given came from it. The lowest product was also sought by a second search, from new starts.", "clusters": "A value “on a cluster” is the slab's in HSE06-D3(BJ), plus the named method's less HSE06-D3(BJ)'s on H6F2O3Si2, which is cut from each structure around the reacting atoms, with H on its 5 cut bonds. A gas is its own cluster. Those runs are PySCF's, all-electron and scalar-relativistic (X2C), with density fitting and no counterpoise correction. The functionals are in x2c-TZVPPall with added diffuse functions, and the VV10 and rVV10 terms are evaluated on densities that were converged without them. CCSD(T) is on restricted Hartree–Fock orbitals in x2c-TZVPPall, with a frozen core, and without the empty natural orbitals that MP2 and HSE06 hardly fill. MP2 adds those orbitals and the step to x2c-QZVPPall with diffuse functions, without extrapolating. Whatever the cluster leaves out, such as most of a molecule's binding by dispersion, stays the hybrid's. As a test of the cut, the change from r²SCAN+rVV10 to HSE06-D3(BJ) in the barrier differs by 0.02 eV between cluster and slab, or 1% of that value. In six steps of deposition, ωB97M-V's values on a cluster lay a mean 0.07 eV (6%) from its values on the whole slab in our DFT code, mostly binding more, and 0.19 eV (25%) for one adsorption.", "zero_point_terms": "They are harmonic, from the vibrations of 8 atoms at and around the reacting bonds, with all the others held. DFT's are from central differences of 0.03 Å, which soften the turning of an X–H, so that a free H₂'s or HF's reads up to about 200i cm⁻¹. "}, "known_errors": ["Where 17 saddles from the same search were set against experiments, mostly for small molecules on silicon and metals, r²SCAN+rVV10's energy from the gas was off by 0.38 eV on average (70% of their mean size), and too low in 16. Against seven measured activation energies of eliminations from silanes, halodisilanes and germanes in the gas, r²SCAN+rVV10 with zero-point terms was off by 0.18 eV on average (8%), and missed our mark on the changes between like reactions (0.28 eV off, or about 100% of their mean size). On those molecules ωB97M-V (7%) and CCSD(T) (5%) met our marks. The highest step of one atom's removal didn't predict the measured activation energies of eight whole etches of Si and SiO₂, and missed our mark. Three of those, all by halogens or their atoms, had a stage for which no path to a stable product was found, and the other five were off by 0.8 eV on average (about 80%). These checks, and any counts of repeated searches, are from calculations in our DFT code, another code. The quickest 26 of 28 steps that were searched afresh in both codes had the same sort of outcome, though in one a search found only a part of the path. Their r²SCAN+rVV10 barriers and other energies differed by a mean 0.018 eV (under 2%), and by at most 0.05 eV but for two reaction energies (0.13 and 0.28 eV), whose searches probably found different products. The other 2 weren't compared.", "In a random 44 steps with a whole barrier, a harder search from another seed moved that by a mean 0.04 eV (3%), and lowered no highest saddle by over 0.05 eV, but in two it found only a barrier 0.3 or 0.5 eV (5 or 48%) higher. Of eight with a partial or stray path, it lowered one by 1.05 eV (75% of those barriers' mean). Of 11 with no barrier, it gave a saddle in one. ", "Energies are electronic ones, extrapolated to no smearing, with no zero-point, thermal or entropy terms and no spin–orbit coupling. They hold for this slab and coverage, and the slab's size wasn't varied for this case."], "doubts": ["Some of these results are doubtful; see the notes after them."], "reacting_bonds": {"mechanism_searched": "The reacting Si atom gains F, and the O atom from which it parts gains H.", "site_and_mechanism": "directly", "bonds_to_form": ["Si71–F120", "O56–H121"], "bonds_to_break": ["F120–H121", "Si71–O56"]}, "outcome": "One saddle was found on the path.", "values": [{"quantity": "barrier", "definition": "The energy of the saddle less that of the path's start.", "eV": {"r²SCAN+rVV10": 1.78, "CCSD(T) on a cluster": 2.05, "HSE06-D3(BJ)": 1.92, "rev-vdW-DF2": 1.74, "RPBE": 2.07, "ωB97M-V on a cluster": 1.92}, "agreement": "The slab's 3 methods with dispersion span 0.18 eV, or 10% of r²SCAN+rVV10's value.", "zero_point_term_to_add_eV": {"r²SCAN+rVV10": -0.07}}, {"quantity": "saddle's energy from the gas", "definition": "The energy of the saddle less that of the reactants apart. It's negative where the saddle lies below the gas's level.", "eV": {"r²SCAN+rVV10": 1.02, "CCSD(T) on a cluster": 1.41, "HSE06-D3(BJ)": 1.26, "rev-vdW-DF2": 1.09, "RPBE": 1.78, "ωB97M-V on a cluster": 1.26}, "agreement": "The slab's 3 methods with dispersion agree on the sign, and span 0.24 eV, or 24% of r²SCAN+rVV10's value. RPBE, without dispersion, has the same sign as r²SCAN+rVV10.", "zero_point_term_to_add_eV": {"r²SCAN+rVV10": 0.02}}, {"quantity": "reverse barrier", "definition": "The energy of the saddle less that of the path's end.", "eV": {"r²SCAN+rVV10": 1.49, "CCSD(T) on a cluster": 1.71, "HSE06-D3(BJ)": 1.56, "rev-vdW-DF2": 1.43, "RPBE": 1.88, "ωB97M-V on a cluster": 1.59}, "agreement": "The slab's 3 methods with dispersion span 0.13 eV, or 9% of r²SCAN+rVV10's value.", "zero_point_term_to_add_eV": {"r²SCAN+rVV10": -0.08}}, {"quantity": "adsorption energy", "definition": "The energy of the path's start less that of the reactants apart. It's negative where the gas binds, before it reacts. Only places near the reacting sites were searched.", "eV": {"r²SCAN+rVV10": -0.75, "CCSD(T) on a cluster": -0.64, "HSE06-D3(BJ)": -0.65, "rev-vdW-DF2": -0.65, "RPBE": -0.29, "ωB97M-V on a cluster": -0.66}, "agreement": "The slab's 3 methods with dispersion agree on the sign, and span 0.10 eV, or 13% of r²SCAN+rVV10's value. RPBE, without dispersion, has the same sign as r²SCAN+rVV10.", "zero_point_term_to_add_eV": {"r²SCAN+rVV10": 0.09}}, {"quantity": "reaction energy"}], "rate_constants": {"about": "log₁₀ of rates in s⁻¹ over one saddle at one site, by harmonic transition-state theory. Each takes its method's energies, and r²SCAN+rVV10's quantum vibrations of the atoms that the zero-point terms cover, with those under 50 cm⁻¹ raised to that. The spread is that of the methods with dispersion. It isn't the whole error, since tunnelling, other paths, anharmonic motion and the other atoms' entropy are left out. None is given where a barrier is too low for the theory, or from a molecule that the method binds by under 3kT. They haven't been checked against measurements, and aren't rates of growth or etching.", "tables": [{"of": "From the gas over the saddle. It's for a free site and an ideal gas at 1 Torr, and holds while adsorbed molecules mostly desorb again. None is given where they would mostly fill the site.", "rates": [{"celsius": 25, "log10_per_second": {"r²SCAN+rVV10": null, "CCSD(T) on a cluster": -21.5, "HSE06-D3(BJ)": null, "rev-vdW-DF2": -16.0, "RPBE": -27.8, "ωB97M-V on a cluster": null}}, {"celsius": 250, "log10_per_second": {"r²SCAN+rVV10": -7.7, "CCSD(T) on a cluster": -11.4, "HSE06-D3(BJ)": -10.0, "rev-vdW-DF2": -8.3, "RPBE": -15.0, "ωB97M-V on a cluster": -10.0}, "spread_in_decades": 3.7}, {"celsius": 600, "log10_per_second": {"r²SCAN+rVV10": -3.7, "CCSD(T) on a cluster": -5.9, "HSE06-D3(BJ)": -5.1, "rev-vdW-DF2": -4.1, "RPBE": -8.1, "ωB97M-V on a cluster": -5.1}, "spread_in_decades": 2.2}]}, {"of": "From the path's start over the saddle. The molecule can desorb instead, so this doesn't rank gases by how readily they react.", "rates": [{"celsius": 25, "log10_per_second": {"r²SCAN+rVV10": -16.6, "CCSD(T) on a cluster": -21.3, "HSE06-D3(BJ)": -19.0, "rev-vdW-DF2": -16.0, "RPBE": -21.6, "ωB97M-V on a cluster": -19.1}, "spread_in_decades": 5.3}, {"celsius": 250, "log10_per_second": {"r²SCAN+rVV10": -4.2, "CCSD(T) on a cluster": -6.9, "HSE06-D3(BJ)": -5.6, "rev-vdW-DF2": -3.9, "RPBE": -7.1, "ωB97M-V on a cluster": -5.6}, "spread_in_decades": 3.0}, {"celsius": 600, "log10_per_second": {"r²SCAN+rVV10": 2.3, "CCSD(T) on a cluster": 0.8, "HSE06-D3(BJ)": 1.5, "rev-vdW-DF2": 2.6, "RPBE": null, "ωB97M-V on a cluster": 1.5}, "spread_in_decades": 1.8}]}, {"of": "Backwards from the path's end over the saddle.", "rates": [{"celsius": 25, "log10_per_second": {"r²SCAN+rVV10": -11.6, "CCSD(T) on a cluster": -15.4, "HSE06-D3(BJ)": -12.9, "rev-vdW-DF2": -10.6, "RPBE": -18.2, "ωB97M-V on a cluster": -13.4}, "spread_in_decades": 4.8}, {"celsius": 250, "log10_per_second": {"r²SCAN+rVV10": -1.4, "CCSD(T) on a cluster": -3.6, "HSE06-D3(BJ)": -2.2, "rev-vdW-DF2": -0.9, "RPBE": -5.2, "ωB97M-V on a cluster": -2.4}, "spread_in_decades": 2.7}, {"celsius": 600, "log10_per_second": {"r²SCAN+rVV10": 3.9, "CCSD(T) on a cluster": 2.7, "HSE06-D3(BJ)": 3.5, "rev-vdW-DF2": 4.3, "RPBE": 1.7, "ωB97M-V on a cluster": 3.3}, "spread_in_decades": 1.6}]}]}, "notes": ["A separate search over sites and conformers found no product of this equation alone that lies more than 0.05 eV below this path's."], "states": {"about": "All of these are r²SCAN+rVV10's, unless a key names another method. An atom's number is its place in the cell, and a bonded neighbour is any atom within about 1.3 times the sum of the covalent radii, which at a saddle can be a mere contact. Energies count from the surface before the step, with any arriving gas far away. An imaginary wavenumber is from DFT's curvature along a direction that the optimiser's model gave, so its size is roughly a lower limit. Stiff vibrations are the harmonic ones above 1300 cm⁻¹, of the atoms around the reacting bonds alone. A slab's gap and edges are those of the whole thin slab at its k-points, surface states and underside included, so they aren't the material's own. Where a molecule has no bound empty level, its LUMO is a state of its box. The dipole is the whole cell's, and is positive where its positive end is on top. Bader's charges are from VASP's smooth valence density, in basins that critic2 found, and in tests lay up to 0.23 e from those of our DFT code (about 6% of Si's, and 10% of H's). ", "in_order": [{"state": "the surface before the step", "is": "a minimum", "lengths_Å": {"Si71–O56": 1.61}, "bonded_neighbours_Å": {"O56": "Si71 1.61, Si46 1.62", "Si71": "F119 1.58, O77 1.61, O56 1.61, O65 1.61"}, "bader_charges_e": {"O56": -1.62, "Si71": 3.26}, "gap_eV": {"r²SCAN+rVV10": 6.3, "HSE06-D3(BJ)": 7.42}, "band_edges_from_the_vacuum_eV": {"r²SCAN+rVV10": {"highest_filled": -8.35, "lowest_empty": -2.05}, "HSE06-D3(BJ)": {"highest_filled": -9.28, "lowest_empty": -1.86}}, "dipole_e_Å": -0.24, "angles_deg": {"Si71–O56–Si46": 140}}, {"state": "the arriving gas", "is": "a molecule of HF", "lengths_Å": {"F120–H121": 0.92}, "stiff_vibrations_per_cm": [4055], "bonded_neighbours_Å": {"F120": "H121 0.92", "H121": "F120 0.92"}, "bader_charges_e": {"F120": -0.77, "H121": 0.77}, "homo_lumo_gap_eV": {"r²SCAN+rVV10": 9.72, "HSE06-D3(BJ)": 10.73}}, {"state": "the path's start", "is": "a minimum", "energy_eV": -0.75, "lengths_Å": {"Si71–F120": 3.85, "O56–H121": 3.56, "F120–H121": 0.96, "Si71–O56": 1.61}, "stiff_vibrations_per_cm": [3317], "bonded_neighbours_Å": {"O56": "Si71 1.61, Si46 1.63", "Si71": "F119 1.58, O77 1.60, O56 1.61, O65 1.62", "F120": "H121 0.96", "H121": "F120 0.96"}, "bader_charges_e": {"O56": -1.62, "Si71": 3.26, "F120": -0.81, "H121": 0.79, "sum over the atoms from the gas": -0.02}, "gap_eV": {"r²SCAN+rVV10": 6.41, "HSE06-D3(BJ)": 7.51}, "dipole_e_Å": -0.33}, {"state": "the saddle", "is": "a saddle", "energy_eV": 1.02, "lengths_Å": {"Si71–F120": 2.06, "O56–H121": 1.11, "F120–H121": 1.27, "Si71–O56": 1.78}, "angles_deg": {"H121–F120–Si71": 70, "O56–Si71–F120": 70, "F120–H121–O56": 135, "Si71–O56–H121": 84}, "imaginary_wavenumber_per_cm": 462, "stiff_vibrations_per_cm": [1972], "bonded_neighbours_Å": {"O56": "H121 1.11, Si46 1.70, Si71 1.78", "Si71": "F119 1.59, F120 2.06, O77 1.60, O65 1.64, O56 1.78", "F120": "H121 1.27, Si71 2.06", "H121": "O56 1.11, F120 1.27"}, "bader_charges_e": {"O56": -1.55, "Si71": 3.26, "F120": -0.8, "H121": 0.69, "sum over the atoms from the gas": -0.11}, "gap_eV": {"r²SCAN+rVV10": 6.13, "HSE06-D3(BJ)": 7.25}, "dipole_e_Å": -0.38}, {"state": "the path's end", "is": "a minimum", "energy_eV": -0.46, "lengths_Å": {"Si71–F120": 1.59, "O56–H121": 0.97, "F120–H121": 3.17, "Si71–O56": 2.96}, "stiff_vibrations_per_cm": [3708], "bonded_neighbours_Å": {"O56": "H121 0.97, Si46 1.62", "Si71": "F119 1.58, F120 1.59, O77 1.60, O65 1.60", "F120": "Si71 1.59", "H121": "O56 0.97"}, "bader_charges_e": {"O56": -1.48, "Si71": 3.27, "F120": -0.84, "H121": 0.68, "sum over the atoms from the gas": -0.17}, "gap_eV": {"r²SCAN+rVV10": 6.11, "HSE06-D3(BJ)": 7.24}, "dipole_e_Å": -0.4}]}, "structures": {"about": "Positions in Å of the reacting groups and the atoms that hold them, with the vacuum along +z. The minima and saddles are r²SCAN+rVV10's. The slab is periodic in its plane, so two bonded atoms may be printed a cell apart.", "the path's start": "Si46 5.84 11.05 11.41; O56 4.64 10.95 12.50; O65 2.61 9.30 13.17; Si71 4.03 9.94 13.60; O77 5.07 8.76 13.90; F119 3.81 10.71 14.96; F120 5.54 12.60 15.92; H121 4.67 12.76 15.56", "the saddle": "Si46 5.87 11.04 11.39; O56 4.66 11.06 12.59; O65 2.73 9.39 13.00; Si71 4.02 9.97 13.84; O77 5.10 8.80 13.97; F119 3.27 10.28 15.21; F120 5.27 11.37 14.68; H121 5.11 11.61 13.45", "the path's end": "Si46 5.76 11.03 11.38; O56 4.52 11.01 12.42; O65 2.44 9.20 13.65; Si71 3.64 9.33 14.70; O77 4.98 8.67 14.12; F119 3.23 8.60 16.03; F120 3.97 10.81 15.15; H121 3.65 11.12 12.01"}, "notes_on_the_results": {"doubts": ["Another proposed path, which might be lower, came to nothing in DFT. It reacted in another way first."]}, "run_times": ["search for the lowest product with the learned potential PET-MAD and D3(BJ) (121 atoms): 834 s on 16 vCPUs (AMD EPYC).", "search for the step's paths with the learned potential PET-MAD and D3(BJ) (121 atoms): 4,474 s on 16 vCPUs (AMD EPYC).", "starts for a second search with the learned potential PET-MAD and D3(BJ) (121 atoms): 567 s on 8 vCPUs (AMD EPYC).", "searches for saddles and their ends with a learned potential, and not DFT (121 atoms): 41 s on one shared H100.", "single points on a second search's paths with the learned potential PET-MAD and D3(BJ) (121 atoms): 82 s on 4 vCPUs (AMD EPYC).", "first guesses at the step's saddles with the learned potential PET-MAD and D3(BJ) (121 atoms): 606 s on 16 vCPUs (AMD EPYC).", "relaxations with a learned potential, and not DFT (121 atoms): 68 s on one shared H100.", "checks of the proposed structures with the learned potential PET-MAD and D3(BJ) (121 atoms): 19 s on 8 vCPUs (AMD EPYC).", "single points of a molecule or a capped cluster in HSE06-D3(BJ), ωB97M-V, r²SCAN+rVV10, in a triple-zeta basis, in PySCF, 5 runs (2 to 13 atoms): 10 to 97 s each on 8 vCPUs (AMD EPYC).", "CCSD(T) of a molecule or a capped cluster in a triple-zeta basis, with MP2 in a quadruple-zeta one, in PySCF, 2 runs (2 to 11 atoms): 10 to 112 s each on 8 vCPUs (AMD EPYC).", "CCSD(T) of a molecule or a capped cluster in a triple-zeta basis, with MP2 in a quadruple-zeta one, in PySCF, 3 runs (13 atoms): 208 to 223 s each on 16 vCPUs (AMD EPYC)."]}